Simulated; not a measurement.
{"formula": "PbAlO(BO3)", "space_group": "Pnma", "property": "effective masses", "method": {"name": "r²SCAN without spin–orbit coupling or phonons, as the bare bands' conductivity masses, averaged over each edge's carriers at 300 K", "program": "The DFT code and BoltzTraP2 26.3.1", "known_error": "Without spin–orbit coupling, masses in compounds of Tl, Pb, Bi, Po or At can be far off, and in our tests on two lead chalcogenides were about four times the measured ones or more."}, "notes": ["A carrier's mass is the harmonic mean over directions.", "The distance to the next band is the least at one k-point, among the states within 0.1 eV of the edge.", "Spin–orbit coupling on its heavy atoms can change the masses markedly.", "Coordinates of k are in the reciprocal axes of the conventional cell.", "The remaining notes are on the crystal's structure and ground state.", "The gap in r²SCAN is typically 20 to 30% too narrow, by our tests.", "With spin–orbit coupling a gap in r²SCAN is usually too narrow, so it needn't be nearer the real one than the gap without."], "values": {"electron_mass_mₑ": 0.92, "electron_masses_by_direction_mₑ": {"along b": 0.55, "along c": 1.1, "along a": 1.9}, "electron_density_of_states_mass_mₑ": 2.6, "effective_density_of_conduction_states_at_300_K_per_cm3": 1.1e+20, "conduction_bottom_at": "near k = (0.04, 0.23, 0.29)", "distance_to_the_next_conduction_band_eV": 0.29, "hole_mass_mₑ": 1.3, "hole_masses_by_direction_mₑ": {"along c": 0.77, "along b": 1.6, "along a": 2.3}, "hole_density_of_states_mass_mₑ": 1.4, "effective_density_of_valence_states_at_300_K_per_cm3": 4.1e+19, "valence_top_at": "Γ", "distance_to_the_next_valence_band_eV": 0.43}, "structure": {"cell": {"a": 7.026, "b": 5.747, "c": 8.044}, "sites": [["Pb", "4c", 0.0688, 0.25, 0.362], ["Al", "4a", 0, 0, 0], ["B", "4c", 0.271, 0.25, 0.7571], ["O", "4c", 0.1642, 0.25, 0.9005], ["O", "4c", 0.4022, 0.25, 0.3888], ["O", "8d", 0.1729, 0.5437, 0.1842]], "relaxed_in": "r²SCAN", "starting_structure": "a measured one from the Crystallography Open Database"}, "ground_state": {"method": "r²SCAN", "program": "dft", "energy_above_hull_meV_per_atom": 0, "magnetic_order": "none"}, "run_times": {"this_property": ["r²SCAN single point with band energies, 6 runs (28 atoms, 36 k-points): from 11 s (bands at 39 k-points) to 25 s (bands at 320 k-points) on 16 vCPUs (AMD EPYC), summing to 2.0 min.", "r²SCAN single point with band energies (28 atoms, 36 k-points, bands at 1 k-point): 10 s on 4 vCPUs (AMD EPYC).", "BoltzTraP2, band interpolation and Boltzmann transport (28 atoms, 4 bands, 693 irreducible k-points): 14 s on 4 vCPUs (AMD EPYC).", "Together these used 34 vCPU-minutes."]}}